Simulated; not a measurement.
{"formula": "(C6H8N4)I2", "space_group": "C2/m", "property": "Bader charges", "method": {"name": "r²SCAN+rVV10, with Bader's analysis of the density", "program": "our DFT code", "known_error": "In our tests on over 100 crystals, our DFT code's and VASP's mean charges of an element differed by 0.01 e in the median, and by about 0.3 e at most, in perchlorates, where our DFT code's match a calculation with all the electrons."}, "notes": ["Sites are numbered by element in the order of the structure's list, and are given only where an element's atoms differ by 0.05 e or more.", "A Bader charge is not an oxidation state: in a salt it's usually smaller, and in an alloy it also counts how the atoms share the space.", "Our own script averages the atoms' charges, and gives any maximum of the density on a bond between two like atoms of a non-metal or metalloid to those atoms.", "The values leave out spin–orbit coupling.", "The remaining notes are on the crystal's structure and ground state.", "In a crystal of molecules, the gap in r²SCAN+rVV10 was typically 35 to 45% narrower than by G₀W₀ in our tests.", "With spin–orbit coupling a gap in r²SCAN+rVV10 is usually too narrow, so it needn't be nearer the real one than the gap without."], "structure": {"cell": {"a": 13.469, "b": 7.499, "c": 5.145, "beta": 107.75}, "sites": [["C", "4i", 0.0367, 0, 0.1359], ["C", "8j", 0.0796, 0.1484, 0.2951], ["H", "8j", 0.0679, 0.2896, 0.257], ["H", "8j", 0.1863, 0.1592, 0.6987], ["N", "8j", 0.1442, 0.0891, 0.5299], ["I", "4i", 0.3422, 0, 0.1441]], "relaxed_in": "r²SCAN+rVV10", "starting_structure": "a measured one from the Crystallography Open Database"}, "values": {"mean_charges_e": {"C": 0.34, "H": 0.35, "N": -0.85, "I": -0.73}, "charges_of_unlike_sites_e": {"C1": 0.06, "C2": 0.48, "H1": 0.18, "H2": 0.52}, "mean_basin_volumes_Å3": {"C": 10.0, "H": 4.2, "N": 12.4, "I": 52.1}}, "ground_state": {"method": "r²SCAN+rVV10", "program": "our DFT code", "energy_above_hull_meV_per_atom": 240, "magnetic_order": "none"}, "run_times": {"this_property": ["Our DFT code, r²SCAN+rVV10 single point with Bader charges (20 atoms, 147 k-points): 10 s on 16 vCPUs (AMD EPYC)."]}}